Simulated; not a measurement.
{"formula": "Au8In", "space_group": "I4/mmm", "property": "plasma frequency and Fermi velocity", "method": {"name": "r²SCAN", "program": "The DFT code and BoltzTraP2 26.3.1", "known_error": "In our tests on 28 metals, its plasma frequencies missed the measured ones by 13% in the median and were mostly too high, most of all in the magnets Fe and FeSn, at 1.7 and 2.6 times the measured."}, "notes": ["The sums over the Fermi surface are at 300 K, without spin–orbit coupling. The plasma frequency is Drude's, unscreened. All electrons are taken to have one mean free path λ, which isn't calculated. Correlations that make electrons heavier are left out."], "caution": "Some of these results are doubtful; see the notes after them.", "values": {"plasma_frequency_eV": 7.53, "rms_fermi_velocity_1e5_m_per_s": 11.5, "resistivity_times_mean_free_path_1e-16_ohm_m2": 10.4, "lowest_plasma_frequency_eV": 7.38, "highest_plasma_frequency_eV": 7.81, "resistivity_times_mean_free_path_along_best_axis_1e-16_ohm_m2": 9.71, "resistivity_times_mean_free_path_along_worst_axis_1e-16_ohm_m2": 10.8}, "structure": {"cell": {"a": 8.738, "c": 4.22}, "sites": [["Au", "8h", 0.3334, 0.3334, 0], ["Au", "8i", 0.3335, 0, 0], ["In", "2a", 0, 0, 0]], "relaxed_in": "r²SCAN", "starting_structure": "a calculated one from the Alexandria database"}, "ground_state": {"method": "r²SCAN", "program": "dft", "energy_above_hull_meV_per_atom": 3, "magnetic_order": "none"}, "notes_on_the_results": {"notes": ["The plasma frequency is 7.38 eV in the ab plane and 7.81 along c, with a root mean square of 7.53. On their own k-mesh, these sums have 0.29 states per eV and atom at the Fermi level.", "The resistivity times λ is 10.8 × 10⁻¹⁶ Ω m² in the ab plane and 9.71 along c, with a harmonic mean of 10.4.", "These figures aren't quite converged: between the two densest k-meshes that were used, the lowest, the middle and the highest plasma frequency differ by 0.29, 0.27 and 0.19 eV, and their root mean square by 3%.", "A check of the slopes at some points suggests that the interpolation makes the plasma frequency about 4% too low.", "The remaining notes are on the crystal's structure and ground state.", "The crystal's relaxation began in space group C2/m with 9 atoms in the primitive cell, and ended within 0.03 Å of the higher symmetry of space group I4/mmm."]}, "run_times": {"this_property": ["r²SCAN single point with band energies, 21 runs (9 atoms, 288 k-points): from 14 s (bands at 140 k-points) to 36 s (bands at 836 k-points) on 16 vCPUs (AMD EPYC), summing to 9.2 min.", "BoltzTraP2, band interpolation and Boltzmann transport, 4 runs (9 atoms, 5 bands): from 14 s (355 irreducible k-points) to 59 s (2,704 irreducible k-points) on 4 vCPUs (AMD EPYC), summing to 1.8 min.", "BoltzTraP2, band interpolation and Boltzmann transport (9 atoms, 5 bands, 8,362 irreducible k-points): 3.1 min on 32 vCPUs (AMD EPYC).", "Together these used 4.2 vCPU-hours."]}}